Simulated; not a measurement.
{"formula": "Cu2Mn2O7", "space_group": "C2/c", "property": "magnetic ground state among collinear orders", "method": {"name": "r²SCAN+U (U = 3 eV on Cu and 1.7 eV on Mn)", "program": "dft", "known_error": "On oxides and halides with a U in our tests, it told rightly whether a magnet has a net moment or is an antiferromagnet in 158 of 184, missed measured ordered moments by 0.3 μB on average, and gave an order to 10 of 11 that really have none. Its competing phases and elements may have used any of our builds. Put on one zero, their energies agreed within 0.13 meV per atom in nine of ten, but about one magnetic run in fifty ended in another state."}, "notes": ["The moments are spins alone, and a site's is that within a sphere whose radius is about 0.4 of its atom's shortest bond.", "A label such as O2 counts that element's sites, in the structure's order.", "In our tests on ten oxides and oxychlorides of divalent Cu, the gap in r²SCAN with a U missed measured ones by 0.4 eV on average, and was from 1.0 too narrow to 0.4 too wide.", "Where Cu is beyond divalent, the gap and the moments can be false: r²SCAN with a U gave both to LaCuO₃, whose films are paramagnetic metals (Wang et al., arXiv:2504.07369, 2025)."], "caution": "Some of these results are doubtful; see the notes after them.", "values": {"magnetic_order": "antiferromagnetic", "kind_of_order_is_decided_in_this_method": true, "net_moment_μB_per_formula_unit": 0.0, "site_moments_μB": {"Cu": [0.65, -0.65], "Mn": [1.43, -1.43], "O2": [0.07, -0.07], "O3": [0.09, -0.09], "O4": [0.04, -0.04]}, "list_of_orders": [{"order": "the ground state's order (spins opposed in none of the Cu–Cu pairs at 2.98 Å, all of the Cu–Mn pairs at 3.23 Å, all of the Cu–Cu pairs at 3.28 Å, all of the Mn–Mn pairs at 3.31 Å and all of the Cu–Mn pairs at 3.40 Å)", "energy_meV_per_magnetic_atom": -121}, {"order": "Cu opposed to Mn (spins opposed in none of the Cu–Cu pairs at 2.98 Å, all of the Cu–Mn pairs at 3.23 Å, none of the Cu–Cu pairs at 3.28 Å, none of the Mn–Mn pairs at 3.31 Å and all of the Cu–Mn pairs at 3.40 Å)", "energy_meV_per_magnetic_atom": -107}, {"order": "spins opposed in none of the Cu–Cu pairs at 2.98 Å, all of the Cu–Mn pairs at 3.23 Å, none of the Cu–Cu pairs at 3.28 Å, all of the Mn–Mn pairs at 3.31 Å and all of the Cu–Mn pairs at 3.40 Å", "energy_meV_per_magnetic_atom": -96}, {"order": "parallel spins", "energy_meV_per_magnetic_atom": 0}]}, "structure": {"cell": {"a": 7.239, "b": 8.146, "c": 9.927, "beta": 111.17}, "sites": [["Cu", "8f", 0.2074, 0.0704, 0.4908], ["Mn", "8f", 0.2437, 0.2612, 0.7946], ["O", "4e", 0, 0.6751, 0.25], ["O", "8f", 0.1276, 0.0827, 0.1063], ["O", "8f", 0.2177, 0.2538, 0.3654], ["O", "8f", 0.295, 0.0895, 0.8854]], "relaxed_in": "r²SCAN+U (U = 3 eV on Cu and 1.7 eV on Mn)", "starting_structure": "a guess, made by putting other elements into another crystal's structure, and relaxing or resizing it with learned potentials"}, "ground_state": {"method": "r²SCAN+U", "program": "dft", "energy_above_hull_meV_per_atom": 231}, "notes_on_the_results": {"notes": ["By their coarse meshes of k-points, the list's energies can be several meV off.", "Spins are parallel out to 2.98 Å, and opposed in all of the Cu–Mn pairs at 3.23 Å and in all of the Cu–Cu pairs at 3.28 Å. The pairs that O bridges at over 140° are Mn–O–Mn at 3.31 Å (145°), all opposed; and Cu–O–Mn at 3.40 Å (146°), all opposed.", "This is the lowest state found from 64 collinear starts. The list's distances and energies, per Cu or Mn atom, are from rougher runs with fewer k-points, on one structure close to the final one. With the two compared states relaxed and with the full k-points, this state lies 95 meV per Cu or Mn atom below parallel spins. The list leaves out further states, from −88 up.", "The electrons with a U may settle in several states, and this is the lowest that a search found in this cell."]}}